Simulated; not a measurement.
{"series": "Loss of F from BFₙH₃₋ₙ as a radical, in the gas", "what_changes": "the number of F ligands, n", "about": "These values are gathered from the members' own records, and the series may have further members that aren't given here. A pair of members is compared in the methods that have both. The methods disagree on it if two put it in opposite orders, each by more than any stated margin, and it's otherwise too close to tell if one is within that margin. Signs are counted likewise. A percentage is null where the mean size is within the margin. Agreement between methods doesn't show that they're right.", "quantities": [{"quantity": "the reaction's enthalpy at 298 K, in kJ/mol", "methods_and_checks": ["Single points, in Gaussian bases, on PBE0-D3(BJ) structures, with shared vibrational and spin–orbit terms. CCSD(T) is in a triple-zeta basis, with MP2's correction to quadruple zeta. A member may never have been made. The check that follows covers only the members that are marked as within it. On 36 measured main-group bond enthalpies (nearly all to H, halogens or alkyls, and none of them to Ga or In), ωB97M-V is off by a mean of 10 kJ/mol (3.1%), and passes the marks that were set beforehand."], "members": [{"member": "BH2F", "ωB97M-V": 711.2, "PBE0-D3(BJ)": 691.9, "r²SCAN-D4": 692.3, "ωB97M(2)": 705.6, "CCSD(T)": 704.0}, {"member": "BHF2", "ωB97M-V": 723.4, "PBE0-D3(BJ)": 702.9, "r²SCAN-D4": 705.0, "ωB97M(2)": 718.3, "CCSD(T)": 719.6}, {"member": "BF3", "ωB97M-V": 712.7, "PBE0-D3(BJ)": 691.0, "r²SCAN-D4": 692.6, "ωB97M(2)": 705.4, "CCSD(T)": 710.5}], "agreement": {"margin": 4.0, "all methods": {"on_each_member's_sign": {"agree": 3, "disagree": 0}, "on_each_pair's_order": {"agree": 2, "disagree": 0, "too_close_to_tell": 1}}, "PBE0-D3(BJ) against ωB97M-V": {"on_each_member's_sign": {"agree": 3, "disagree": 0}, "on_each_pair's_order": {"agree": 2, "disagree": 0, "too_close_to_tell": 1}, "mean_difference": -20.5, "mean_absolute_difference_as_percent_of_the_mean_size": 2.9, "mean_absolute_difference_in_changes_between_members_as_percent_of_their_mean_size": 19.7}, "r²SCAN-D4 against ωB97M-V": {"on_each_member's_sign": {"agree": 3, "disagree": 0}, "on_each_pair's_order": {"agree": 2, "disagree": 0, "too_close_to_tell": 1}, "mean_difference": -19.1, "mean_absolute_difference_as_percent_of_the_mean_size": 2.7, "mean_absolute_difference_in_changes_between_members_as_percent_of_their_mean_size": 13.9}, "ωB97M(2) against ωB97M-V": {"on_each_member's_sign": {"agree": 3, "disagree": 0}, "on_each_pair's_order": {"agree": 2, "disagree": 0, "too_close_to_tell": 1}, "mean_difference": -6.0, "mean_absolute_difference_as_percent_of_the_mean_size": 0.8, "mean_absolute_difference_in_changes_between_members_as_percent_of_their_mean_size": 18.0}, "CCSD(T) against ωB97M-V": {"on_each_member's_sign": {"agree": 3, "disagree": 0}, "on_each_pair's_order": {"agree": 2, "disagree": 0, "too_close_to_tell": 1}, "mean_difference": -4.4, "mean_absolute_difference_as_percent_of_the_mean_size": 0.6, "mean_absolute_difference_in_changes_between_members_as_percent_of_their_mean_size": 41.0}}}, {"quantity": "the length of the bond that breaks, in Å", "methods_and_checks": ["Relaxed in PBE0-D3(BJ), in the DFT code. On 33 measured gas-phase bond lengths, PBE0-D3(BJ) is off by a mean of 0.009 Å (0.5%), and passes the marks that were set beforehand."], "members": [{"member": "BH2F", "PBE0-D3(BJ)": 1.317}, {"member": "BHF2", "PBE0-D3(BJ)": 1.313}, {"member": "BF3", "PBE0-D3(BJ)": 1.311}]}]}